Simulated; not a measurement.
{"film": "amorphous In–Sb oxide (In:Sb = 5:1)", "defect": "one added H", "series": "Added H atoms in amorphous In–Sb oxide (In:Sb = 5:1), from site to site", "method": "Plane-wave PAW DFT in our DFT code, at the one k-point (¼, ¼, ¼) and at the film's own fixed lattice. r²SCAN found the structures, with the middle of a smooth cutoff at 330 eV in the searches and then at 540 eV. HSE06, DD-PBE0 and HISS are single points at those structures, at 510 eV. DD-PBE0 has 1/ε∞ = 0.25 of exact exchange, by the film's calculated ε∞, and HISS is a double range-separated hybrid. An even number of electrons was relaxed without spin, and then tested for a lower magnetic state in r²SCAN, but in the hybrids only at saddles with a narrow gap. \"HSE06, relaxed\" is no single point, but has each structure converged again in HSE06. At each charge DFT relaxed starting structures about the site, and for a full shell that stayed there a learned potential proposed more. The lowest form at the site was taken, which needn't be the lowest in the cell. Where hops were searched, it then settled, step by step, into any lower minimum that it reaches with its electrons kept, either over less than 0.2 eV or, if that minimum is no hop away, by a way no higher than its lowest hop. Values are for the settled form unless they say otherwise. H was searched throughout one sphere, of radius 3.5 Å about an O, so its forms lie at different places. At +1 it's a hydroxyl. At −1 it was searched as H⁻ on metal, and separately as a hydroxyl beside two electrons that metals trap within 4.2 Å of the H, and a level takes the lower of those in each method unless it says otherwise. That second search mostly began by drawing two metals together as the O between them made way, or by making room for a lone pair on any Sn, Sb or Ge. It had no learned potential, hops or settling, so how fast its form arises is unknown, and charge 0 wasn't started from it. A formation energy has the Fermi level at the conduction edge, counts O from ½O₂ and H from ½H₂ at rest, and has Kumagai and Oba's correction for a charge's images. A level (q/q′) is the Fermi level at which those charges tie. Levels are counted from the same method's conduction edge in the perfect cell, with its atoms at rest, so a negative one is in the gap and a positive one in the band. That edge is at Γ, from a 2×2×2 mesh. Electrons that spread over more than a quarter of the atoms are the band's, and give no value. Atoms' shares and charges, lengths and harmonic wavenumbers are r²SCAN's. A free energy adds the ideal gas and three modes for each atom that comes or goes, and no other change in the film's vibrations or edges. To see whether the glass itself had relaxed, each full shell's form was undone, with any missing O put back in the best of up to 25 holes. A form one hop away wasn't, and may include such a gain. It's the end of one of the lowest few hops, and others may end lower. A metal counts as bonded to O and to H within 2.65 and 2.45 Å for In and 2.55 and 2.25 Å for Sb. A bond to O is broken or made if it passes that by 0.15 Å on both sides. Coordinates are in Å from the O, the vacant site, the H or the middle of two H.", "film's_making": "The film is modelled by 6 cubic and periodic cells of 160 atoms, with no surface and no hydrogen of their own. They're fully oxidised (In at +3, Sb at +5), so no cation dopes them, and they have no carriers. A learned potential cooled each from a melt, at 30 K/ps from 1,900 to 700 K, at no pressure. Its cations began mixed at random, and cells so small can't show whether they would separate. 4 more of this film's cells were dropped for an O–O bond. r²SCAN relaxed the cells to zero pressure, though a cube keeps a shear stress, mostly of 1 to 2 GPa, and aged them: it put a vacancy (neutral, and +2) or a proton at each O, or a hydride beside each metal atom, relaxed, undid that and relaxed again, and kept forms that were over 0.04 eV lower with no O–O or metal–metal bond. A wider search can still find lower ones. A sputtered or ALD film isn't made so, and its structure may differ.", "known_errors": "A random sample of defects was repeated, across some tens of amorphous oxides of In or Sn with various other cations. At the same structures, 34 r²SCAN levels differed in VASP by 0.03 eV, and 70 formation energies by 0.05 (root mean squares; 2 and 4% of the gap). From each method's conduction edge, 136 levels lay on average 0.53 eV higher in r²SCAN than in the RPA with G₀W₀'s edge, and 0.38 higher in HSE06 (20 and 14% of G₀W₀'s gap). DD-PBE0's and HISS's differed from the RPA's by 2 and 4% of it (root mean squares), though their gaps are 19 and 23% wider. None of those was a one-electron level, or that of a hydroxyl's own search. At 16 sites in ten oxides with other cations than In, Ga and Zn, about 50% more starts were added to r²SCAN's search for a hydroxyl at −1. Fourteen kept their energy within 0.05 eV. One came out 0.09 eV higher, and one 0.74 lower, which lowers its level by about a third of r²SCAN's gap. The following tests are of the same methods in amorphous In–Ga–Zn oxides. At 34 sites r²SCAN's search was repeated with twice the effort and another seed. Of their 60 forms, 49 kept their energy within 0.05 eV. Seven came out lower, by up to 0.4 eV (about 30% of r²SCAN's gap), and four higher, by up to 0.75. Forms in five compositions were relaxed again in cells eight times as large, in r²SCAN at the lower cutoff and with no new search. Some bare vacancies then gave their electrons to the band, and fell by 0.4 to 1.5 eV (30% of r²SCAN's gap or more), so the small cell can hold forms that a film wouldn't. They were all three neutral ones whose filled level lay within 0.3 eV of the conduction edge, three of 13 from there to 0.7, and seven of nine at +1 within 0.6, but none of 13 deeper forms. With electrons kept at the defect, 39 levels moved by 0.05 eV (root mean square; 4% of that gap), and 81 formation energies by 0.06, but 20 others, in which more than five atoms move over 0.5 Å, by 0.18 (15%). Those tests were made before the hydroxyl was searched at −1. With about twice the starts its energy stayed within 0.05 eV at 17 of 24 sites, fell at six, by up to 0.3 eV (about 25% of r²SCAN's gap), and rose at one, by 0.4. A site then also starts from the whole cell's other minima, which lowered about one in eight, by a median of 0.3 eV and up to 1.2. Others may be missed by as much. In cells eight times as large, 20 forms with two electrons trapped beside one H were relaxed again too. Five of the nine whose filled level lay over r²SCAN's conduction edge or within 0.3 eV of it gave them to the band, but none of 11 deeper ones. With their electrons kept, their levels moved by 0.05 eV (root mean square; 3% of r²SCAN's gap). With the hydroxyl, 13 r²SCAN levels differed in VASP by 0.02 eV (2% of the gap), and 11 lay on average 0.57 eV over the RPA's, HSE06's 0.36 over, DD-PBE0's 0.04 under and HISS's 0.06 over (19, 12, 1 and 2% of G₀W₀'s gap). The correction for images puts its whole charge at the H, which by a model of two point charges lowers its level by about 0.02 eV.", "lab_check": "Nothing that this method gives for defects in this film has been checked against measurements. Against six measured amorphous oxides with Sn or Mg, HSE06's gaps were on average 31% too narrow, and HISS's and DD-PBE0's 12 and 15% off (root mean squares). What follows is of the same method in oxides of In, Ga and Zn alone. We found no measured thermodynamic level or formation energy of this defect in an amorphous film, so those and their trends with composition are unchecked. r²SCAN and HSE06 make H a shallow donor in crystalline ZnO, In₂O₃ and β-Ga₂O₃, as H or muonium is observed to be, while DD-PBE0 and HISS put its (+1/−1) level 0.3 eV under β-Ga₂O₃'s conduction edge. In dense amorphous InGaZnO₄ each method makes the lowest H⁺ stabler than the lowest H⁻ up to the conduction edge, in all eight cells, and in HSE06 no neutral atom was stable at any of 58 sites, as measured carriers and muons imply. A hydroxyl beside two trapped electrons, which was searched after that check, is stabler than the cell's lowest H⁺ at the edge in one of them in DD-PBE0 and HISS, and in none in r²SCAN or HSE06. With no bar set, H⁻'s filled level there (at the 50 or so sites where it stood out from the valence band) was on average 27% shallower in HSE06 than a measured state that grows with H but may be OH's, and 3 to 6% deeper in HISS and DD-PBE0. Five of hydrogen's harmonic wavenumbers in crystalline ZnO and In₂O₃ were 5.3% from measured ones in r²SCAN (root mean square, with the stretches' anharmonicity taken out), which just misses our bar of 5%. HSE06's gap of amorphous InGaZnO₄ is 21% under measured ones, and DD-PBE0's and HISS's are 8 to 9% over.", "cell": {"atoms": "In50 Sb10 O100", "side_Å": 12.85, "film's_density_g/cm³": 6.74}, "site": "cell 1, site 154, an O that was chosen at random, apart from its cell's others", "cell's_gap_eV": {"r²SCAN": 1.18, "HSE06": 2.13, "DD-PBE0": 2.82, "HISS": 3.06, "HSE06, relaxed": 2.23}, "calculated_static_permittivity_in_the_correction": 16.4, "charges": [{"charge": "+1", "starting_structures": "61, of which 6 went to another place or bonding", "hydrogen_is": "a hydroxyl", "hydrogen": [{"nearest_O_Å": 1.002, "next_O_Å": 1.62, "between_those_O_Å": 2.57, "nearest_O's_metals": "In at 2.16 Å (5 O), In at 2.20 Å (6 O), In at 2.41 Å (7 O)", "Bader_charge_e": 0.63}], "from_the_chosen_site_Å": 3.01, "film's_change": {"furthest_move": "In by 0.96 Å", "move_over_0.5_Å": "2 In and 1 O", "bonds_broken": "3 In–O", "bonds_made": "1 In–O"}, "atoms_within_3.5_Å_xyz": "H 0.00 0.00 0.00; O -0.83 -0.41 0.39; O 0.90 1.17 -0.67; In -1.37 1.25 1.65; Sb 0.49 0.72 -2.49; O 1.73 0.67 2.04; O -1.42 0.59 -2.33; O 0.87 -1.27 -2.38; In -0.97 -2.00 1.91; In -2.84 -0.25 -0.93; O 1.86 -2.43 -0.17; In 1.85 2.36 0.85; O -2.90 1.51 0.24; In 2.79 -1.11 1.52; In 0.18 -3.05 -1.46; O 0.98 -1.78 2.73; O -0.16 2.91 1.78; O -1.35 -0.24 3.17", "H's_wavenumbers_cm⁻¹": [2980, 1138, 952], "formation_energy_eV": {"r²SCAN": -1.61, "HSE06": -1.53, "DD-PBE0": -1.22, "HISS": -1.22, "HSE06, relaxed": -1.47}, "of_which_the_images'_correction_in_r²SCAN_eV": 0.08, "to_add_for_a_free_energy_eV": {"for its H, against 0.05 bar of H₂": {"100 °C": 0.43}}}, {"charge": "0", "searched_without": "any start from the hydroxyl beside trapped electrons, which with one electron may be a form too, and the lowest", "starting_structures": "2, of which 2 gave electrons to the conduction band", "no_form": "r²SCAN found none here, and the hybrids weren't tried."}, {"charge": "−1", "searched_as": "H⁻ on metal", "starting_structures": "42, of which 26 gave electrons to the conduction band", "hydrogen_is": "H on metal", "hydrogen": [{"nearest_O_Å": 2.447, "its_metals": "In at 1.84 Å (5 O), In at 1.90 Å (5 O)", "Bader_charge_e": -0.42}], "from_the_chosen_site_Å": 3.34, "film's_change": {"furthest_move": "O by 0.44 Å"}, "atoms_within_3.5_Å_xyz": "H 0.00 0.00 0.00; In -1.05 -0.38 -1.47; In 1.47 0.86 0.84; O -2.28 -0.78 0.42; O 1.00 -2.14 -0.70; O 0.06 1.12 2.35; O 2.22 0.81 -1.16; O -0.60 1.80 -1.98; O 0.43 -0.56 -2.99; O 1.06 2.91 0.36; O 0.08 -2.50 1.94; O 2.24 -0.70 2.31; In 2.37 -1.23 -2.03; In -2.00 1.13 2.45; In -0.80 3.31 -0.45; In 2.19 -2.48 1.11; O -2.31 2.48 0.86", "H's_wavenumbers_cm⁻¹": [1639, 849, 603], "highest_filled_Kohn–Sham_level_with_over_8%_on_H,_where_near_or_over_the_valence_edge_eV": {"r²SCAN": -0.72, "HSE06": -1.5, "DD-PBE0": -2.18, "HISS": -2.26, "HSE06, relaxed": -1.58}, "formation_energy_eV": {"r²SCAN": 1.55, "HSE06": 1.44, "DD-PBE0": 1.13, "HISS": 1.04, "HSE06, relaxed": 1.38}, "of_which_the_images'_correction_in_r²SCAN_eV": 0.09, "a_lower_form_one_hop_away": {"hop": "from H on metal to a hydroxyl", "barrier_in_r²SCAN_eV": 1.17, "formation_energy_eV": {"r²SCAN": 0.54, "HSE06": 0.34, "DD-PBE0": 0.03, "HISS": 0.04, "HSE06, relaxed": 0.28}}, "to_add_for_a_free_energy_eV": {"for its H, against 0.05 bar of H₂": {"100 °C": 0.31, "250 °C": 0.43}}}, {"charge": "−1", "searched_as": "a hydroxyl beside two trapped electrons", "starting_structures": "116, of which 12 went to another place or bonding, 81 gave electrons to the conduction band and 7 trapped their charge elsewhere in the film", "hydrogen_is": "a hydroxyl", "hydrogen": [{"nearest_O_Å": 0.986, "next_O_Å": 1.85, "between_those_O_Å": 2.84, "nearest_O's_metals": "Sb at 2.07 Å (6 O), In at 2.31 Å (6 O)", "Bader_charge_e": 0.6}], "trapped_electrons": {"of_the_highest_filled_level": "Sb with 5 O has 22% (and gains 0.79 e)"}, "from_the_chosen_site_Å": 3.09, "film's_change": {"furthest_move": "In by 0.82 Å", "move_over_0.5_Å": "2 In and 3 O", "bonds_broken": "3 In–O", "bonds_made": "1 In–O"}, "atoms_within_3.5_Å_xyz": "H 0.00 0.00 0.00; O 0.67 -0.72 0.09; O -1.32 1.30 0.01; Sb 0.31 -1.65 -1.73; O 0.22 0.21 -2.46; In 1.91 0.15 1.83; O 1.17 2.19 1.09; O -1.58 -1.67 -1.47; O -0.20 0.62 2.67; Sb -0.77 2.27 1.64; In -1.10 1.78 -2.10; In -1.37 -1.08 2.40; O -1.10 -2.75 1.21; O 2.69 1.14 -1.48; O -3.01 -0.74 1.10", "H's_wavenumbers_cm⁻¹": [3334, 1289, 643], "trapped_electrons'_Kohn–Sham_level_eV": {"r²SCAN": 0.31, "HSE06": -0.06, "DD-PBE0": -0.67, "HISS": -0.41, "HSE06, relaxed": -0.41}, "formation_energy_eV": {"r²SCAN": 0.37, "HSE06": 0.3, "DD-PBE0": 0.01, "HISS": 0.22, "HSE06, relaxed": 0.19}, "of_which_the_images'_correction_in_r²SCAN_eV": 0.05, "to_add_for_a_free_energy_eV": {"for its H, against 0.05 bar of H₂": {"100 °C": 0.44}}, "relaxed_at_+1,_in_r²SCAN_at_the_lower_cutoff": {"over_the_form_given_at_+1_eV": 0.58, "film's_furthest_atom_from_its_first_place_Å": 0.8}}], "level_(+1/−1)_from_the_conduction_edge_eV": {"r²SCAN": 0.99, "HSE06": 0.91, "DD-PBE0": 0.62, "HISS": 0.72, "HSE06, relaxed": 0.83}, "that_level_with_each_form_at_−1_eV": {"searched as H⁻ on metal": {"r²SCAN": 1.58, "HSE06": 1.48, "DD-PBE0": 1.18, "HISS": 1.13, "HSE06, relaxed": 1.43}, "searched as a hydroxyl beside two trapped electrons": {"r²SCAN": 0.99, "HSE06": 0.91, "DD-PBE0": 0.62, "HISS": 0.72, "HSE06, relaxed": 0.83}}, "that_level_with_the_lower_forms_one_hop_away_eV": {"r²SCAN": 0.99, "HSE06": 0.91, "DD-PBE0": 0.62, "HISS": 0.63, "HSE06, relaxed": 0.83}, "stable_charge_at_the_conduction_edge,_before_any_hop": {"r²SCAN": "+1", "HSE06": "+1", "DD-PBE0": "+1", "HISS": "+1", "HSE06, relaxed": "+1"}, "those_methods_agree_on_it": true, "notes": ["In the second form at −1, in r²SCAN and HSE06, the highest filled level lies over the conduction edge or within 0.3 eV of it, so in a larger cell the band may take its electrons.", "In the second form at −1, a start whose charge was trapped further off, and so doesn't count as this defect's, lay 0.7 eV lower in the search."], "note_on_the_runs": "A run of rough relaxations has up to four, with the time of all and the steps of the longest.", "run_times": ["rough r²SCAN relaxations of a search, in our DFT code, 64 runs (160 to 161 atoms): 65 to 1,907 s each on 4 vCPUs (AMD EPYC, Intel Xeon).", "relaxations with a learned potential, and not DFT, 2 runs (161 atoms): 4 to 6 s each on one shared H100.", "r²SCAN relaxation and single point, in our DFT code, 4 runs (160 to 161 atoms): 164 to 520 s each on 8 vCPUs (AMD EPYC, Intel Xeon).", "single points in HSE06, DD-PBE0, HISS, with the search for lower states, in our DFT code, 4 runs (160 to 161 atoms): 591 to 1,690 s each on 16 vCPUs (AMD EPYC, Intel Xeon).", "HSE06 relaxation and single point, in our DFT code, 4 runs (160 to 161 atoms): 349 to 918 s each on 16 vCPUs (AMD EPYC, Intel Xeon).", "r²SCAN force constants by finite differences, in our DFT code, 3 runs (161 atoms): 242 to 753 s each on 8 vCPUs (Intel Xeon).", "the molecule H₂ in each method, in our DFT code (2 atoms): 65 s on one H200.", "single points in r²SCAN, HSE06, DD-PBE0, HISS, with the search for lower states, in our DFT code (160 atoms): 2,685 s on 32 vCPUs (AMD EPYC).", "single points in HSE06, with the search for lower states, in our DFT code (160 atoms): 43 s on one H100."]}